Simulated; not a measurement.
{"formula": "SiP", "space_group": "C2/m", "property": "electronic permittivity and Born charges", "method": {"name": "HSE06 perturbation theory, with the ions held, on the structure from r²SCAN+rVV10", "program": "dft", "known_error": "In our tests of HSE06 on 19 crystals without moments, the electronic permittivity was typically 2% from the measured one, and at worst 35% too low."}, "notes": ["The indices and the reflectance, at normal incidence, hold well below the gap and above the vibrations, and the polarisability is by Clausius and Mossotti's relation. A single permittivity is a mean over directions, and the single index and the reflectance follow from the mean electronic permittivity. The principal indices are listed lowest first, and the birefringence is their spread.", "Tensors have x along a and y in the plane of a and b, and a Born tensor is that of the atom at its site's listed position, with a row for each direction of the field. An element's sites are numbered in the structure's order.", "The structure's stability wasn't tested in HSE06.", "The remaining notes are on the crystal's structure and ground state.", "The gap in r²SCAN+rVV10 is typically 20 to 30% too narrow, by our tests."], "caution": "Some of these results are doubtful; see the notes after them.", "structure": {"cell": {"a": 15.849, "b": 3.522, "c": 9.349, "beta": 107.69}, "sites": [["Si", "4i", 0.0686, 0, 0.0941], ["Si", "4i", 0.2597, 0, 0.7058], ["Si", "4i", 0.3676, 0, 0.5818], ["P", "4i", 0.0426, 0, 0.3226], ["P", "4i", 0.3501, 0, 0.9457], ["P", "4i", 0.3342, 0, 0.329]], "relaxed_in": "r²SCAN+rVV10", "starting_structure": "a guess, made by putting other elements into a known structure and scaling its cell"}, "values": {"electronic_permittivity": 8.12, "refractive_index": 2.85, "principal_refractive_indices": [2.521, 2.943, 3.054], "birefringence": 0.533, "reflectance_below_the_gap": 0.231, "electronic_polarisability_Å3_per_formula_unit": 6.96, "electronic_permittivity_tensor": [[6.86, 0, 0.95], [0, 9.33, 0], [0.95, 0, 8.16]], "born_charges_e": [{"site": "Si1", "mean": 1.23, "tensor": [[0.64, 0, 0.47], [0, 1.61, 0], [0.49, 0, 1.44]]}, {"site": "Si2", "mean": 1.21, "tensor": [[0.78, 0, 0.67], [0, 1.85, 0], [0.54, 0, 1.0]]}, {"site": "Si3", "mean": 1.19, "tensor": [[0.25, 0, 0.33], [0, 1.78, 0], [0.29, 0, 1.56]]}, {"site": "P1", "mean": -1.28, "tensor": [[-0.49, 0, -0.31], [0, -1.92, 0], [-0.1, 0, -1.44]]}, {"site": "P2", "mean": -1.27, "tensor": [[-0.8, 0, -0.57], [0, -1.59, 0], [-0.66, 0, -1.4]]}, {"site": "P3", "mean": -1.09, "tensor": [[-0.38, 0, -0.59], [0, -1.73, 0], [-0.56, 0, -1.15]]}]}, "ground_state": {"method": "r²SCAN+rVV10", "program": "dft", "energy_above_hull_meV_per_atom": 0, "magnetic_order": "none"}, "notes_on_the_results": {"notes": ["Those differ slightly, which adds to the error of any difference between the runs, and can by itself fail a check.", "The field's first k-mesh was too coarse, so HSE06's response is from a finer one.", "Light that passes straight through the layers has indices of 2.943 and 3.054, which differ by 0.112.", "Where the gap without exact exchange is narrow or closed, as it is here, HSE06's electronic permittivity can be far off."]}, "run_times": {"this_property": ["HSE06 single point (12 atoms, 36 k-points): 18 s on 16 vCPUs (Intel Xeon).", "HSE06 DFPT permittivity and Born charges with their ground state (12 atoms, 36 k-points): 5.8 min on 32 vCPUs (Intel Xeon).", "r²SCAN DFPT permittivity and Born charges with their ground state (12 atoms, 36 k-points): 42 s on 16 vCPUs (Intel Xeon).", "r²SCAN DFPT permittivity and Born charges with their ground state (12 atoms, 108 k-points, further k-points of its own for the field's response): 34 s on 16 vCPUs (Intel Xeon).", "HSE06 DFPT permittivity and Born charges with their ground state (12 atoms, 144 k-points, further k-points of its own for the field's response): 2.2 min on 32 vCPUs (Intel Xeon).", "Together these used 4.6 vCPU-hours."]}}